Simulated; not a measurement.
{"formula": "SrMn6O11", "space_group": "Cmc2_1", "property": "electric field gradients and quadrupole couplings", "method": {"name": "r²SCAN+U (U = 1.7 eV on Mn)", "program": "dft", "known_error": "In our tests on 74 crystals, none a known magnet or with a U, 83 quadrupole couplings lay typically 10% from the measured ones, but small ones can be far off, and in four salts with nearly degenerate d orbitals Fe's Mössbauer splittings were mostly 1.6 to 3 times too large."}, "notes": ["The gradients are for atoms at rest. Vzz is the tensor's principal value of largest size. A coupling is the size of eQVzz/h, for the isotope's tabulated quadrupole moment Q (Stone, IAEA, INDC(NDS)-0833, 2021). A site's number counts its element's sites in the structure's order.", "The gradients are those of the magnetic state, whose order, uneven filling of the orbitals or slight distortion can give a site a gradient or an asymmetry that the structure's symmetry forbids. Where it makes a site's atoms differ, the largest is given. An NQR line leaves out the hyperfine field of that order, which would split it.", "The remaining notes are on the crystal's structure and ground state.", "In our tests on oxides, the gap in r²SCAN with a U missed measured ones by 0.5 eV on average, and was about as often too wide as too narrow.", "r²SCAN+U can choose the wrong magnetic order, or give one to a crystal that really has none.", "With a U, an order of the d orbitals can distort a crystal far more than it really does."], "caution": "Some of these results are doubtful; see the notes after them.", "values": {"sites": {"Sr": {"Vzz_1e21_V_per_m2": -5.41, "asymmetry": 0.35, "isotope": "87Sr", "quadrupole_coupling_size_MHz": 39.9, "highest_NQR_line_MHz": 6.58}, "Mn1": {"Vzz_1e21_V_per_m2": -2.02, "asymmetry": 0.87, "Vzz_axis": "at 73° to its shortest bond (to O)", "isotope": "55Mn", "quadrupole_coupling_size_MHz": 16.1, "highest_NQR_line_MHz": 4.36}, "Mn2": {"Vzz_1e21_V_per_m2": 4.89, "asymmetry": 0.76, "Vzz_axis": "along c", "isotope": "55Mn", "quadrupole_coupling_size_MHz": 39.0, "highest_NQR_line_MHz": 10.7}, "Mn3": {"Vzz_1e21_V_per_m2": 0.8, "asymmetry": 0.68, "Vzz_axis": "at 21° to its shortest bond (to O)", "isotope": "55Mn", "quadrupole_coupling_size_MHz": 6.35, "highest_NQR_line_MHz": 1.77}, "Mn4": {"Vzz_1e21_V_per_m2": -4.96, "asymmetry": 0.03, "Vzz_axis": "towards a neighbouring O", "isotope": "55Mn", "quadrupole_coupling_size_MHz": 39.6, "highest_NQR_line_MHz": 11.9}, "Mn5": {"Vzz_1e21_V_per_m2": -1.68, "asymmetry": 0.22, "Vzz_axis": "towards a neighbouring O", "isotope": "55Mn", "quadrupole_coupling_size_MHz": 13.4, "highest_NQR_line_MHz": 3.99}, "O1": {"Vzz_1e21_V_per_m2": -6.72, "asymmetry": 0.08, "isotope": "17O", "quadrupole_coupling_size_MHz": 4.16, "highest_NQR_line_MHz": 1.25}, "O2": {"Vzz_1e21_V_per_m2": -5.32, "asymmetry": 0.08, "isotope": "17O", "quadrupole_coupling_size_MHz": 3.3, "highest_NQR_line_MHz": 0.987}, "O3": {"Vzz_1e21_V_per_m2": -8.71, "asymmetry": 0.03, "isotope": "17O", "quadrupole_coupling_size_MHz": 5.39, "highest_NQR_line_MHz": 1.62}, "O4": {"Vzz_1e21_V_per_m2": -7.58, "asymmetry": 0.18, "isotope": "17O", "quadrupole_coupling_size_MHz": 4.69, "highest_NQR_line_MHz": 1.4}, "O5": {"Vzz_1e21_V_per_m2": 11.0, "asymmetry": 0.01, "isotope": "17O", "quadrupole_coupling_size_MHz": 6.78, "highest_NQR_line_MHz": 2.03}, "O6": {"Vzz_1e21_V_per_m2": -7.18, "asymmetry": 0.8, "isotope": "17O", "quadrupole_coupling_size_MHz": 4.44, "highest_NQR_line_MHz": 1.21}, "O7": {"Vzz_1e21_V_per_m2": -8.08, "asymmetry": 0.46, "isotope": "17O", "quadrupole_coupling_size_MHz": 5.0, "highest_NQR_line_MHz": 1.45}, "O8": {"Vzz_1e21_V_per_m2": -8.33, "asymmetry": 0.43, "isotope": "17O", "quadrupole_coupling_size_MHz": 5.15, "highest_NQR_line_MHz": 1.5}}}, "structure": {"cell": {"a": 5.659, "b": 10.422, "c": 12.959}, "sites": [["Sr", "4a", 0, 0.1594, 0], ["Mn", "4a", 0, 0.0061, 0.2487], ["Mn", "4a", 0, 0.1677, 0.4934], ["Mn", "4a", 0, 0.4892, 0.5986], ["Mn", "4a", 0, 0.4976, 0.3934], ["Mn", "8b", 0.2489, 0.2431, 0.7481], ["O", "4a", 0, 0.1757, 0.6662], ["O", "4a", 0, 0.1875, 0.3312], ["O", "4a", 0, 0.3086, 0.8312], ["O", "4a", 0, 0.3261, 0.1642], ["O", "4a", 0, 0.3477, 0.5073], ["O", "8b", 0.2224, 0.4448, 0.9995], ["O", "8b", 0.239, 0.0864, 0.8251], ["O", "8b", 0.2402, 0.0961, 0.1724]], "relaxed_in": "r²SCAN+U (U = 1.7 eV on Mn)", "starting_structure": "a guess, made by putting other elements into another crystal's structure, and relaxing or resizing it with learned potentials"}, "ground_state": {"method": "r²SCAN+U", "program": "dft", "energy_above_hull_meV_per_atom": 21, "magnetic_order": "antiferromagnetic", "kind_of_order_is_decided_in_this_method": false}, "notes_on_the_results": {"notes": ["By Löwdin's projections, Mn1's d orbitals hold 5.03 electrons, and dxy + dx²−y² − (dxz + dyz)/2 − dz² is −0.27, with z along the axis of Vzz; Mn2's d orbitals hold 5.17 electrons, and dxy + dx²−y² − (dxz + dyz)/2 − dz² is +0.04, with z along the axis of Vzz; Mn4's d orbitals hold 5.02 electrons, and dxy + dx²−y² − (dxz + dyz)/2 − dz² is −0.41, with z along the axis of Vzz. These counts move charge from anions to cations, so they compare only between sites with like neighbours, and to about 0.03 electron. A positive imbalance makes Vzz more positive, but uneven p orbitals, which aren't counted, often outweigh it.", "Where the asymmetry is near 1, Vzz's sign and axis say little.", "The remaining notes are on the crystal's structure and ground state.", "The crystal's relaxation began in space group Cmcm with 36 atoms in the primitive cell, and didn't keep that symmetry.", "The magnetic order is undecided, since the runs disagree on how the lowest states rank.", "Against the structure on which the magnetic orders were first compared, the lowest one's relaxation shifts atoms by up to 0.12 Å.", "The electrons with a U may settle in several states, and this is the lowest that a search found in this cell."]}, "run_times": {"this_property": ["r²SCAN+U single point with electric field gradients (36 atoms, 147 k-points, spin-polarised): 2.1 min on 16 vCPUs (AMD EPYC).", "r²SCAN+U single point (36 atoms, 147 k-points, spin-polarised): 3.0 min on 16 vCPUs (AMD EPYC).", "Together these used 82 vCPU-minutes."]}}